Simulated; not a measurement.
{"material": "amorphous Ta₅₂Ga₂₆Ti₂₂ oxide", "nominal_atomic_percent": {"Ga": 8.31, "O": 68.05, "Ta": 16.61, "Ti": 7.03}, "how_its_cells_were_made": "The learned potential PET-MAD-S 1.6 cooled 6 melts of about 98 atoms (starting temperature 3800 to 4300 K) at 85 to 94 K/ps, with its pressure corrected to DFT's, to 45% of their starting temperature, and then to 300 K in a few ps. VASP, in r²SCAN+rVV10 without spin, then relaxed each glass's atoms and volume at 0 K. Springs kept the hot anions from pairing. So fast a quench leaves more disorder than a real glass has, and the composition may really crystallise or unmix.", "cell": "Number 1 of 6. One cell's values scatter about the glass's.", "atoms_in_the_cell": {"Ga": 8, "O": 66, "Ta": 16, "Ti": 7}, "structure": {"method": "A learned potential's quench, last relaxed in r²SCAN+rVV10 by our DFT code.", "cubic_cell_side_angstrom": 10.893, "positions_angstrom": {"Ga": [[5.74, 9.14, 7.12], [7.99, 1.99, 7.21], [8.68, 3.64, 4.09], [4.19, 0.32, 5.5], [8.78, 9.72, 7.64], [2.87, 8.04, 7.55], [7.45, 6.97, 8.78], [9.49, 5.71, 2.24]], "O": [[9.77, 2.28, 10.27], [3.66, 3.43, 8.25], [1.6, 2.92, 9.94], [5.34, 6.28, 4.08], [0.99, 8.41, 5.07], [6.98, 1.31, 3.79], [9.78, 4.67, 0.61], [0.34, 2.34, 1.41], [3.43, 7.9, 9.3], [2.52, 9.83, 8.02], [4.41, 7.89, 6.48], [9.93, 8.35, 7.32], [2.01, 10.14, 10.76], [7.93, 6.77, 2.57], [2.18, 0.37, 2.77], [8.64, 2.42, 5.47], [10.53, 0.02, 4.0], [5.4, 2.74, 10.09], [10.03, 10.77, 0.65], [10.81, 5.33, 6.02], [5.83, 6.73, 9.54], [7.57, 5.95, 7.28], [1.65, 5.8, 3.59], [8.61, 0.21, 6.44], [5.6, 10.07, 5.54], [6.74, 7.78, 5.32], [4.42, 2.0, 4.66], [9.47, 7.42, 4.7], [7.85, 1.78, 0.89], [5.06, 10.26, 8.41], [3.67, 5.0, 10.37], [9.13, 9.92, 9.43], [8.17, 9.86, 3.93], [3.27, 7.69, 3.45], [7.27, 8.67, 7.95], [0.38, 0.17, 8.73], [10.22, 4.58, 3.59], [2.71, 7.05, 0.89], [3.45, 1.27, 6.88], [10.87, 6.7, 1.5], [9.13, 3.21, 7.94], [2.64, 4.16, 5.76], [5.46, 6.25, 1.29], [3.67, 1.0, 9.71], [4.62, 8.93, 0.26], [0.05, 5.12, 9.14], [7.61, 1.03, 8.92], [1.26, 0.11, 5.84], [1.55, 6.95, 7.16], [5.8, 8.84, 2.98], [6.04, 2.04, 7.26], [0.85, 2.45, 7.44], [0.26, 8.05, 10.05], [8.02, 4.22, 2.26], [4.96, 0.54, 2.08], [7.65, 9.72, 1.08], [3.31, 9.86, 4.62], [5.31, 4.58, 6.29], [1.4, 2.82, 3.95], [7.45, 4.94, 4.58], [6.19, 0.14, 10.61], [8.75, 6.79, 10.01], [9.29, 2.09, 3.07], [1.05, 8.95, 2.5], [3.28, 2.8, 1.29], [5.51, 3.72, 2.7]], "Ta": [[4.08, 3.22, 6.49], [10.75, 3.25, 8.87], [8.22, 0.23, 10.71], [1.05, 4.55, 4.73], [3.42, 3.11, 10.21], [10.87, 7.28, 6.17], [1.88, 2.09, 2.32], [0.19, 9.93, 10.23], [4.67, 8.27, 4.43], [1.31, 10.01, 4.05], [5.78, 9.9, 1.35], [5.6, 1.23, 9.0], [8.8, 0.68, 4.42], [4.32, 6.74, 10.63], [6.33, 5.41, 2.7], [9.37, 2.88, 1.19]], "Ti": [[1.7, 7.25, 2.29], [5.5, 1.95, 3.14], [10.4, 6.37, 10.41], [1.61, 0.73, 7.41], [8.0, 8.07, 4.0], [3.45, 9.92, 9.66], [6.56, 5.85, 5.85]]}}, "density": {"method": "The volume that VASP's r²SCAN+rVV10 gave after the learned potential's quench.", "known_error": "It was 4% from the measured density (root mean square) in 45 oxide glasses and dense films.", "g_per_cm3": 6.22}, "thermal_conductivity": {"method": "Calculated by the harmonic theory of Allen and Feldman, in r²SCAN+rVV10 without spin, by our plane-wave PAW DFT code. That relaxed the cell's atoms again at its volume, to 0.003 eV/Å, and found its force constants by perturbation theory, at 500 eV and Γ. They were interpolated to 4×4×4 wavevectors, with the long-ranged forces of the Born charges. A mode's diffusivity sums its couplings to the others by the heat flux, and we gave that sum's delta function a Gaussian's standard deviation of 1.1 meV, which is four spacings of the lower half of the modes. The modes have Bose–Einstein statistics, and the structure is frozen at every temperature. Anharmonicity, the long free paths of sound waves, any electrons' heat and a film's interfaces are left out.", "known_error": "It usually reads low, and it failed its check on films. For about 55 bulk oxide glasses at room temperature, it gave a median 0.8 of the measured value, and 0.65 to 1.1 for eight in ten. About a quarter of those were measured as diffusivities, which we multiplied by our own heat capacities. For 19 oxide and nitride films the median was 0.8 too, but that range was 0.5 to 1.6, and it predicted the changes between one laboratory's films no better than assuming none. In–Zn and In–Ga–Zn oxides read 0.45 to 0.75, and no oxide of Hf or Zr could be checked. Other temperatures are nearly unchecked, and the cold values can be much lower still, as Si₃N₄'s was at 100 K.", "at_300_k_w_per_m_k": 0.762, "along_x_y_and_z_at_300_k_w_per_m_k": [0.815, 0.766, 0.704], "by_temperature_w_per_m_k": {"100 K": 0.401, "150 K": 0.541, "200 K": 0.639, "250 K": 0.709, "300 K": 0.762, "400 K": 0.83, "500 K": 0.871, "600 K": 0.896}}, "dielectric_response": {"method": "Perturbation theory in r²SCAN+rVV10 by our DFT code, on a shifted 2×2×2 mesh, with the ions' part from the harmonic modes at Γ. One soft mode can dominate that part in a cell.", "known_error": "These weren't themselves checked against measurements. In 356 oxide cells both constants were a median 2% above those of a method in VASP, whose static constant erred by about 25% against measured oxides. That one was 1.6 to 1.8 times too high for five of nine films with much La or Zr, and only 0.4 to 0.6 of the four highest measured constants, those of Nb₂O₅, SrTa₂O₆, LaLuO₃ and a bismuth borate.", "electronic_dielectric_constant": 4.25, "static_dielectric_constant": 18.6, "mean_born_charges_e": {"Ga": 3.16, "O": -2.42, "Ta": 6.25, "Ti": 4.92}}, "run_times": ["r²SCAN+rVV10 relaxation, perturbation theory with a field and Allen–Feldman sums in our DFT code (97 atoms): 586 s on 16 vCPUs (AMD EPYC)."]}